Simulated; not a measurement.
{"formula": "Cs2SiCl6", "space_group": "Fm-3m", "property": "band gap", "method": {"name": "HSE06, without phonons or spin–orbit coupling, but for the values that name the coupling", "program": "dft"}, "structure": {"cell": {"a": 10.085}, "sites": [["Cs", "8c", 0.25, 0.25, 0.25], ["Si", "4a", 0, 0, 0], ["Cl", "24e", 0.2213, 0, 0]], "relaxed_in": "r²SCAN+rVV10", "starting_structure": "a calculated one, made by putting other elements into a structure from the Materials Project or the Crystallography Open Database and relaxing it with the learned potential PET-OMat"}, "values": {"band_gap_eV": 4.61, "gap_type": "direct", "valence_top_at": "Γ", "conduction_bottom_at": "Γ", "least_direct_gap_eV": 4.61, "band_gap_with_spin_orbit_eV": 4.58}, "ground_state": {"method": "r²SCAN+rVV10", "program": "dft", "energy_above_hull_meV_per_atom": 0, "band_gap_eV": 3.71, "magnetic_order": "none"}, "notes_on_the_results": {"notes": ["The gap with spin–orbit coupling is HSE06's, less the 0.03 eV that the coupling takes from the gap in r²SCAN on this structure."], "on_the_method": {"known_error": "In our tests on ten ionic halides to which it gave 4 to 6 eV, HSE06 was 1.1 to 2.6 eV narrower than the measured band gap."}}, "run_times": {"this_property": ["HSE06 single point with band energies (9 atoms, 3×3×3 k-mesh, bands at 3 k-points): 20 s on 16 vCPUs (AMD EPYC).", "r²SCAN single point, 2 runs (9 atoms): 4 s (6×6×6 k-mesh) and 6 s (4×4×4 k-mesh) on 4 vCPUs.", "r²SCAN single point with band energies, 2 runs (9 atoms, 4×4×4 k-mesh): 5 s (bands at 2 k-points) and 13 s (bands at 20 k-points) on 4 vCPUs (Intel Xeon).", "r²SCAN+SOC single point with band energies (9 atoms, 4×4×4 k-mesh, with a search for the band edges over many further k-points): 8 s on 16 vCPUs (Intel Xeon).", "Together these used 9.3 vCPU-minutes.", "Of these, the runs added for a study of the band edges with spin–orbit coupling (methods run: r²SCAN, r²SCAN+SOC) used 4.0 vCPU-minutes.", "A calculation may also rest on runs that weren't added for it."]}}